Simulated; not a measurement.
{"formula": "CuMn2(PO4)2", "space_group": "P-1", "property": "orbital make-up of the electronic states", "method": {"name": "r²SCAN+U (U = 1.7 eV on Mn), with Löwdin's projections of the states", "program": "our DFT code", "known_error": "In our tests on eleven compounds of Cr to Ni, VASP's U, which acts on other orbitals than our DFT code's, gave the d states 1 to 9 points more of the valence edge, in one made the lowest empty state another band's, and moved the d states' centre up by up to 0.4 eV and the anion's p down by up to 0.6 in the five where those were compared, while another choice of orbitals often changes a share by 10 to 60% of itself."}, "notes": ["Our DFT code projects the states on free atoms' orbitals, made orthogonal by Löwdin's method, and our own script averages over energy, so counts and shares are approximate.", "A shell's centre is the mean energy of the middle 80% of its filled states, over all its element's atoms, and its marks are the means around their 10% and 90% points. Its count includes its share of the bonds, so a formally empty shell has one too.", "What a shell has below the lowest energy that is counted, as in the 2s bands of N, O and F, is left out, so its count can be short.", "Energies are from the valence-band top, and states are counted down to −12 eV. A shell may have gaps between its marks, so its centre is a mean and needn't be a level. Weight in a distant band can pull a mark far out, and the centre too.", "The U lowers the filled states of the shell that it acts on and raises the empty ones, so these figures depend on its size.", "The shares of the highest filled and the lowest empty state are means over any states that are degenerate with them. Those within 0.3 eV can differ, since a flatter band nearby can outweigh that state.", "The rest of the states lies in shells that aren't named, such as most elements' outer s, or in no orbital, as between the atoms. Most metals' empty p shells aren't projected on, so their neighbours' counts and shares take in part of that weight.", "The remaining notes are on the crystal's structure and ground state.", "r²SCAN+U can choose the wrong magnetic order, or give one to a crystal that really has none."], "caution": "The crystal's structure or ground state is in some doubt; see the notes after the results.", "structure": {"cell": {"a": 4.818, "b": 5.439, "c": 6.585, "alpha": 72.63, "beta": 86.68, "gamma": 69.2}, "sites": [["Cu", "1a", 0, 0, 0], ["Mn", "2i", 0.2891, 0.2633, 0.3064], ["P", "2i", 0.3663, 0.3369, 0.7805], ["O", "2i", 0.1721, 0.6328, 0.6696], ["O", "2i", 0.235, 0.2222, -0.0057], ["O", "2i", 0.3217, 0.6637, 0.1668], ["O", "2i", 0.3936, 0.1478, 0.6409]], "relaxed_in": "r²SCAN+U (U = 1.7 eV on Mn)", "starting_structure": "a calculated one from the Open Quantum Materials Database"}, "values": {"filled_shells": {"Cu 3d": {"electrons_per_atom": 9.2, "centre_eV": -2.59, "lower_mark_eV": -5.2, "upper_mark_eV": -1.4}, "Mn 3d": {"electrons_per_atom": 5.1, "centre_eV": -2.42, "lower_mark_eV": -5.1, "upper_mark_eV": -0.7}, "P 3p": {"electrons_per_atom": 1.0, "centre_eV": -6.51, "lower_mark_eV": -7.5, "upper_mark_eV": -3.4}, "O 2p": {"electrons_per_atom": 5.1, "centre_eV": -4.34, "lower_mark_eV": -7.7, "upper_mark_eV": -1.6}}, "shares_within_0.3_eV_of_the_valence_band_top_percent": {"Mn 3d": 49, "O 2p": 44, "Cu 3d": 3, "P 3p": 1, "the rest": 3}, "shares_within_0.3_eV_of_the_conduction_band_bottom_percent": {"Cu 3d": 61, "O 2p": 30, "Mn 3d": 2, "P 3p": 1, "the rest": 5}, "shares_of_the_highest_filled_state_percent": {"O 2p": 50, "Mn 3d": 46, "the rest": 3}, "shares_of_the_lowest_empty_state_percent": {"Cu 3d": 66, "O 2p": 26, "Mn 3d": 1, "P 3p": 1, "the rest": 7}, "other_spins_edge_below_the_valence_band_top_eV": 0.93, "other_spins_edge_above_the_conduction_band_bottom_eV": 2.82, "top_and_bottom_have_opposite_spins": false}, "ground_state": {"method": "r²SCAN+U", "program": "our DFT code", "energy_above_hull_meV_per_atom": 0, "magnetic_order": "ferrimagnetic"}, "notes_on_the_results": {"notes": ["The remaining notes are on the crystal's structure and ground state.", "The crystal has moments on Cu, which has no U, and in our tests on such compounds the gap in r²SCAN+U was typically a third of HSE06's."]}, "run_times": {"this_property": ["Our DFT code, r²SCAN+U single point with density of states (13 atoms, 120 k-points, 1,404-point k-mesh for the density of states, spin-polarised): 77 s on 16 vCPUs (AMD EPYC)."]}}